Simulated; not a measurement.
{"formula": "MnRuSi", "space_group": "Pnma", "property": "electric field gradients and quadrupole couplings", "method": {"name": "r²SCAN", "program": "dft", "known_error": "In our tests on 74 crystals, none a known magnet or with a U, 83 quadrupole couplings lay typically 10% from the measured ones, but small ones can be far off, and in four salts with nearly degenerate d orbitals Fe's Mössbauer splittings were mostly 1.6 to 3 times too large."}, "notes": ["The gradients are for atoms at rest. Vzz is the tensor's principal value of largest size. A coupling is the size of eQVzz/h, for the isotope's tabulated quadrupole moment Q (Stone, IAEA, INDC(NDS)-0833, 2021).", "The gradients are those of the magnetic state, whose order, uneven filling of the orbitals or slight distortion can give a site a gradient or an asymmetry that the structure's symmetry forbids. Where it makes a site's atoms differ, the largest is given. An NQR line leaves out the hyperfine field of that order, which would split it.", "The remaining notes are on the crystal's structure and ground state.", "r²SCAN can give a metal moments that are too large, or that the real one lacks, and can choose the wrong order.", "r²SCAN's large moments on Mn made several metals' volumes over 5% too large in our tests."], "caution": "Some of these results are doubtful; see the notes after them.", "structure": {"cell": {"a": 6.189, "b": 3.89, "c": 6.983}, "sites": [["Mn", "4c", 0.0217, 0.25, 0.1822], ["Ru", "4c", 0.1619, 0.25, 0.562], ["Si", "4c", 0.2813, 0.25, 0.8816]], "relaxed_in": "r²SCAN", "starting_structure": "a calculated one from the Alexandria database"}, "values": {"sites": {"Mn": {"Vzz_1e21_V_per_m2": -0.69, "asymmetry": 0.86, "Vzz_axis": "along a", "isotope": "55Mn", "quadrupole_coupling_size_MHz": 5.51, "highest_NQR_line_MHz": 1.49}, "Ru": {"Vzz_1e21_V_per_m2": 2.88, "asymmetry": 0.71, "isotope": "101Ru", "quadrupole_coupling_size_MHz": 32.0, "highest_NQR_line_MHz": 8.89}, "Si": {"Vzz_1e21_V_per_m2": 2.81, "asymmetry": 0.21}}}, "ground_state": {"method": "r²SCAN", "program": "dft", "energy_above_hull_meV_per_atom": 0, "magnetic_order": "antiferromagnetic"}, "notes_on_the_results": {"notes": ["By Löwdin's projections, Mn's d orbitals hold 5.53 electrons, and dxy + dx²−y² − (dxz + dyz)/2 − dz² is −0.05, with z along the axis of Vzz. These counts move charge from anions to cations, so they compare only between sites with like neighbours, and to about 0.03 electron. A positive imbalance makes Vzz more positive, but uneven p orbitals, which aren't counted, often outweigh it.", "At Ru and Si, a coarser mesh of k-points may change the gradient by up to a quarter, or by 0.04 × 10²¹ V/m² where it is small.", "Where the asymmetry is near 1, Vzz's sign and axis say little.", "The remaining notes are on the crystal's structure and ground state.", "The crystal's relaxation moved far from the starting structure."]}, "run_times": {"this_property": ["r²SCAN single point with electric field gradients, 2 runs (12 atoms, spin-polarised): 42 s (540 k-points) and 82 s (1,120 k-points) on 16 vCPUs (AMD EPYC).", "r²SCAN single point (12 atoms, 540 k-points, spin-polarised): 53 s on 16 vCPUs (AMD EPYC).", "Together these used 47 vCPU-minutes."]}}